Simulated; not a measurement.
{"material": "amorphous SiO₂/largely crystalline HfO₂ with an oxide layer of 50% Cs and 50% Tl", "family": "dipole layers between amorphous silica and largely crystalline hafnia", "design": {"dopant": "Tl", "codopant": "Cs", "share": 50}, "added_cations_1e14_per_cm2": {"Cs": 3.63, "Tl": 3.63}, "method": "Learned potentials made this structure. NEP89 quenched the two films, and PET-MAD relaxed them, and then, with every mass set to 25 u, melted the middle of the stack at 5000 K, held it at 3200 K for 4.5 ps, cooled it to 1400 K in 9 ps and then to 100 K, and relaxed it. r²SCAN at 500 eV (PAW, Γ point, dipole correction) then relaxed it for up to 12 steps, towards 0.12 eV/Å. Atoms tagged 0 stayed where the potentials put them, and those tagged 2 moved as one body. The undoped stacks' and crystalline oxides' values were calculated beforehand in the DFT code, with the same PAW files. A threshold shift is the vacuum step of a blank, which is the same stack with a layer of HfO₂, less this stack's.", "check_against_measurements": "This method missed its check: for six elements, differences between mean shifts were 0.32 V off, where 0.25 was allowed and predicting no change gives 0.44. That supports a large change's direction, and not its size. The other quantities are unchecked. No measured shift was compared for Cs. No measured shift was compared for Tl.", "limits": "There is no silicon channel, gate metal or fixed charge, and the layer was put at the interface by hand. The potentials have no explicit long-range electrostatics. PET-MAD's energies favour large dipoles more than r²SCAN's do, so it probably exaggerates differences between layers. The slab's free faces can set its gap. The melt's height is fixed by an assumed volume for each oxide, which the added thickness mostly repeats.", "note": "This is one small glass. Its step scatters from glass to glass by 0.6 to 1.2 V, depending on the layer, so only the mean of many is a prediction. A state's shares are as the DFT code divides it among the atoms, and another division would give other shares.", "zero_of_the_shifts": "The blank only adds HfO₂ to HfO₂, which should shift nothing, yet its vacuum step lies 0.26 ± 0.05 V from that of the stack with no layer, for an unknown cause. So the zero of these shifts is unsure by about that much, and those from the blank were mostly more negative than the measured ones.", "threshold_shift_of_all_cells_V": {"mean": -1.722, "standard_error": 0.103, "cells": 122, "mean_from_the_stack_with_no_layer": -1.457}, "r2SCAN": {"vacuum_step_hafnia_less_silica_eV": 1.216, "slab_gap_eV": 2.31, "highest_filled_state_shares": {"O": 0.62, "Si": 0.0, "Hf": 0.03, "Cs": 0.01, "Tl": 0.33}, "lowest_empty_state_shares": {"O": 0.65, "Si": 0.32, "Hf": 0.0, "Cs": 0.02, "Tl": 0.01}, "threshold_shift_V": -2.906, "largest_force_left_eV_per_angstrom": 0.118, "dopants": {"Cs": {"effective_coordination_number": 5.84, "oxygen_bond_angstrom": 3.045, "share_of_its_oxygens_on_Si": 0.73, "share_of_its_oxygens_on_Hf": 0.32}, "Tl": {"effective_coordination_number": 2.98, "oxygen_bond_angstrom": 2.51, "share_of_its_oxygens_on_Si": 0.1, "share_of_its_oxygens_on_Hf": 0.9}}, "Si_O_Si_bridges": 46, "oxygens_on_one_Si": 4, "O_O_bonds": 0}, "structure_from_the_learned_potentials": {"cell_angstrom": [10.5, 10.5, 30.0], "elements": "O O O O O O O O O Si O O Si Si O Si Si Si O O O O O O O Si O O O O O Si O O O O O O O O O O Si Si Si O Si O O O Si O O O Si Si O O Si Si Si O Si O Si Si O O Si O Si Si O Hf O O O O O O O Hf Hf O O O Hf Hf O Hf O O O Hf Hf O Hf O O O Hf O O O O O O Hf O O O O Hf O O Hf O Hf Hf O O O O Hf O Hf O O O O O Hf O Hf Hf O Hf Hf O Hf O Hf O O Cs Cs O Cs Tl Tl Tl O O O Cs Tl", "tags": "100100010010101110101101110110001101111000110010000000101110111110110000222121121221112121122211111112121211212221111122122112111222221221222122111111111111", "positions_angstrom": [[4.274, 2.919, 9.358], [7.977, 2.748, 6.977], [0.426, 9.484, 7.56], [3.037, 10.322, 12.564], [2.584, 2.646, 5.85], [4.185, 0.449, 6.311], [9.515, 9.741, 5.373], [1.708, 5.5, 10.064], [2.039, 4.202, 7.876], [7.746, 1.691, 8.173], [0.458, 10.463, 11.926], [6.371, 1.012, 7.716], [3.176, 1.564, 9.388], [0.568, 9.525, 5.933], [6.47, 4.131, 13.353], [5.056, 4.431, 9.485], [1.766, 5.794, 11.673], [9.56, 9.828, 8.347], [6.36, 10.127, 10.511], [1.297, 8.131, 5.436], [8.654, 6.207, 10.213], [3.968, 0.219, 9.836], [8.597, 4.931, 5.736], [9.085, 8.352, 12.032], [7.496, 2.002, 9.771], [2.51, 3.281, 13.593], [0.085, 3.268, 6.348], [8.254, 5.925, 12.731], [5.051, 5.107, 10.971], [8.351, 9.051, 7.592], [9.152, 0.88, 8.177], [5.559, 10.349, 6.969], [5.914, 1.809, 14.642], [0.266, 6.391, 11.939], [2.138, 6.81, 7.612], [2.102, 1.671, 10.619], [9.715, 9.429, 9.87], [6.203, 1.86, 12.045], [1.909, 4.5, 12.631], [9.245, 4.48, 8.32], [2.243, 1.184, 8.002], [7.773, 6.522, 7.687], [9.179, 6.736, 11.698], [4.656, 6.652, 11.439], [9.147, 3.828, 6.811], [1.614, 5.299, 5.553], [5.641, 2.727, 13.344], [8.038, 7.598, 5.35], [1.598, 0.23, 5.6], [6.657, 4.666, 8.947], [1.607, 3.85, 6.358], [4.051, 5.562, 8.87], [10.165, 6.702, 6.716], [6.602, 9.758, 5.829], [7.061, 0.998, 11.005], [1.216, 6.734, 6.276], [1.591, 2.004, 13.112], [2.34, 3.541, 15.165], [5.033, 9.49, 9.793], [2.69, 1.112, 6.433], [6.778, 5.752, 13.521], [3.085, 6.712, 11.918], [9.582, 9.795, 11.426], [4.82, 8.018, 10.505], [1.914, 0.788, 12.044], [8.066, 5.465, 8.867], [4.061, 3.047, 13.146], [8.438, 0.439, 11.72], [8.619, 6.443, 6.314], [5.19, 9.317, 8.201], [2.451, 5.576, 8.624], [8.099, 9.102, 5.98], [5.65, 4.006, 22.832], [4.18, 7.507, 24.22], [2.884, 2.26, 24.595], [1.794, 5.726, 21.003], [5.326, 9.256, 24.645], [6.654, 1.921, 17.488], [7.039, 2.232, 20.798], [8.179, 4.008, 22.642], [3.203, 0.816, 15.795], [6.766, 5.756, 23.123], [1.516, 2.259, 23.12], [1.763, 2.362, 20.973], [6.959, 9.231, 21.0], [9.485, 5.859, 20.422], [1.517, 9.258, 23.118], [3.079, 4.163, 20.419], [0.078, 2.256, 24.646], [0.567, 2.374, 19.208], [2.134, 7.175, 18.704], [2.885, 9.261, 24.592], [2.883, 5.762, 24.594], [4.18, 0.506, 24.222], [8.408, 0.314, 20.563], [4.264, 2.502, 20.597], [5.803, 5.964, 19.569], [0.44, 1.926, 17.182], [4.191, 2.293, 17.642], [7.806, 10.356, 18.766], [8.479, 7.536, 20.596], [2.93, 7.508, 22.635], [2.089, 0.895, 18.828], [5.325, 5.756, 24.645], [5.722, 9.701, 16.883], [8.134, 5.759, 24.599], [9.709, 3.798, 18.869], [3.197, 0.705, 20.465], [0.4, 4.009, 22.833], [4.316, 5.81, 20.932], [0.401, 7.509, 22.832], [0.078, 9.258, 24.645], [9.431, 7.508, 24.225], [7.274, 7.431, 18.952], [7.046, 4.273, 19.062], [2.348, 2.316, 16.833], [7.056, 5.803, 21.095], [2.99, 7.375, 20.471], [4.179, 4.006, 24.223], [8.18, 0.508, 22.641], [4.719, 7.742, 19.289], [8.136, 2.26, 24.6], [8.181, 7.507, 22.641], [5.203, 1.063, 16.428], [9.589, 1.943, 20.533], [6.767, 2.258, 23.125], [4.918, 0.257, 19.498], [2.32, 9.301, 20.842], [9.636, 9.183, 20.518], [2.93, 0.508, 22.636], [5.652, 0.508, 22.833], [9.432, 0.507, 24.224], [0.401, 0.508, 22.829], [1.515, 5.76, 23.119], [6.113, 9.274, 18.853], [5.326, 2.257, 24.65], [6.768, 9.258, 23.122], [5.723, 2.655, 19.129], [5.654, 7.507, 22.832], [9.43, 4.007, 24.227], [8.135, 9.26, 24.598], [8.498, 3.995, 20.436], [2.927, 4.008, 22.639], [0.077, 5.758, 24.648], [8.228, 4.051, 16.269], [6.273, 9.174, 13.904], [4.585, 4.488, 18.864], [9.946, 3.212, 11.175], [0.82, 9.243, 18.439], [0.101, 5.928, 18.17], [3.476, 6.259, 16.921], [5.7, 6.727, 12.667], [6.823, 6.279, 14.977], [2.017, 3.72, 18.638], [8.86, 0.23, 16.269], [2.266, 9.447, 14.672]]}, "structure_after_r2SCAN": {"cell_angstrom": [10.5, 10.5, 30.0], "elements": "O O O O O O O O O Si O O Si Si O Si Si Si O O O O O O O Si O O O O O Si O O O O O O O O O O Si Si Si O Si O O O Si O O O Si Si O O Si Si Si O Si O Si Si O O Si O Si Si O Hf O O O O O O O Hf Hf O O O Hf Hf O Hf O O O Hf Hf O Hf O O O Hf O O O O O O Hf O O O O Hf O O Hf O Hf Hf O O O O Hf O Hf O O O O O Hf O Hf Hf O Hf Hf O Hf O Hf O O Cs Cs O Cs Tl Tl Tl O O O Cs Tl", "tags": "100100010010101110101101110110001101111000110010000000101110111110110000222121121221112121122211111112121211212221111122122112111222221221222122111111111111", "positions_angstrom": [[4.269, 2.949, 9.376], [7.977, 2.748, 6.977], [0.426, 9.484, 7.56], [3.05, 10.404, 12.577], [2.584, 2.646, 5.85], [4.185, 0.449, 6.311], [9.515, 9.741, 5.373], [1.647, 5.608, 10.002], [2.039, 4.202, 7.876], [7.746, 1.691, 8.173], [0.428, 10.558, 11.973], [6.371, 1.012, 7.716], [3.15, 1.602, 9.41], [0.568, 9.525, 5.933], [6.452, 4.322, 13.249], [5.058, 4.457, 9.516], [1.739, 5.871, 11.604], [9.56, 9.828, 8.347], [6.33, 10.197, 10.497], [1.297, 8.131, 5.436], [8.643, 6.244, 10.198], [3.949, 0.255, 9.802], [8.597, 4.931, 5.736], [9.077, 8.428, 12.01], [7.504, 2.037, 9.748], [2.544, 3.411, 13.474], [0.085, 3.268, 6.348], [8.259, 6.033, 12.725], [5.061, 5.193, 10.968], [8.351, 9.051, 7.592], [9.152, 0.88, 8.177], [5.559, 10.349, 6.969], [6.022, 2.064, 14.566], [0.254, 6.475, 11.908], [2.138, 6.81, 7.612], [2.076, 1.714, 10.625], [9.75, 9.475, 9.873], [6.242, 2.01, 11.982], [1.873, 4.502, 12.422], [9.245, 4.48, 8.32], [2.243, 1.184, 8.002], [7.773, 6.522, 7.687], [9.172, 6.823, 11.676], [4.645, 6.737, 11.434], [9.147, 3.828, 6.811], [1.614, 5.299, 5.553], [5.664, 2.903, 13.26], [8.038, 7.598, 5.35], [1.598, 0.23, 5.6], [6.657, 4.666, 8.947], [1.607, 3.85, 6.358], [4.051, 5.562, 8.87], [10.165, 6.702, 6.716], [6.602, 9.758, 5.829], [7.047, 1.056, 10.993], [1.216, 6.734, 6.276], [1.617, 2.08, 13.148], [2.392, 3.916, 14.965], [5.013, 9.538, 9.792], [2.69, 1.112, 6.433], [6.765, 5.919, 13.497], [3.066, 6.762, 11.875], [9.586, 9.867, 11.43], [4.776, 8.071, 10.462], [1.914, 0.849, 12.076], [8.066, 5.465, 8.867], [4.079, 3.137, 13.001], [8.418, 0.49, 11.696], [8.619, 6.443, 6.314], [5.19, 9.317, 8.201], [2.451, 5.576, 8.624], [8.099, 9.102, 5.98], [6.042, 5.101, 22.717], [4.572, 8.602, 24.104], [3.277, 3.355, 24.48], [2.181, 6.789, 20.891], [5.719, 10.351, 24.53], [6.958, 2.914, 17.288], [7.402, 3.323, 20.621], [8.572, 5.103, 22.527], [3.468, 1.419, 15.971], [7.159, 6.851, 23.008], [1.908, 3.355, 23.005], [2.166, 3.436, 20.852], [7.328, 10.355, 20.885], [9.881, 6.984, 20.299], [1.909, 10.353, 23.002], [3.442, 5.232, 20.322], [0.47, 3.351, 24.531], [0.887, 3.507, 19.131], [2.54, 8.148, 18.588], [3.278, 10.356, 24.477], [3.276, 6.858, 24.478], [4.572, 1.602, 24.107], [8.782, 1.457, 20.458], [4.665, 3.572, 20.431], [6.174, 7.039, 19.452], [0.648, 2.855, 17.211], [4.499, 3.368, 17.424], [8.188, 11.468, 18.668], [8.88, 8.633, 20.506], [3.322, 8.603, 22.52], [2.453, 1.98, 18.738], [5.717, 6.851, 24.53], [6.186, 10.508, 16.859], [8.526, 6.854, 24.484], [10.081, 4.954, 18.783], [3.586, 1.801, 20.354], [0.792, 5.104, 22.718], [4.709, 6.852, 20.815], [0.793, 8.604, 22.717], [0.47, 10.353, 24.53], [9.823, 8.603, 24.11], [7.675, 8.5, 18.857], [7.409, 5.348, 18.9], [2.63, 3.017, 16.829], [7.449, 6.868, 20.96], [3.373, 8.434, 20.349], [4.571, 5.101, 24.108], [8.572, 1.603, 22.525], [5.119, 8.839, 19.281], [8.528, 3.355, 24.485], [8.574, 8.602, 22.526], [5.488, 1.825, 16.513], [9.95, 3.1, 20.482], [7.16, 3.354, 23.01], [5.238, 1.368, 19.18], [2.704, 10.385, 20.674], [10.006, 10.304, 20.434], [3.322, 1.604, 22.521], [6.044, 1.604, 22.718], [9.825, 1.602, 24.108], [0.793, 1.603, 22.714], [1.907, 6.855, 23.004], [6.528, 10.305, 18.851], [5.719, 3.352, 24.534], [7.16, 10.353, 23.007], [6.076, 3.743, 18.928], [6.046, 8.602, 22.717], [9.822, 5.102, 24.111], [8.528, 10.356, 24.483], [8.827, 5.112, 20.33], [3.32, 5.104, 22.523], [0.469, 6.854, 24.532], [8.829, 4.824, 16.216], [6.097, 9.283, 14.285], [4.932, 5.569, 18.719], [9.661, 3.31, 11.762], [1.183, 10.302, 18.47], [0.35, 7.121, 18.034], [3.547, 6.614, 16.924], [5.709, 6.89, 12.626], [6.822, 6.472, 14.941], [2.367, 4.779, 18.498], [9.13, 1.043, 16.104], [2.442, 9.984, 15.052]]}, "run_times": ["melt and quench of 2 cells with the learned potential PET-MAD, 64 runs (156 atoms): 1,880 to 4,487 s each on 4 vCPUs (AMD EPYC, Intel Xeon).", "r²SCAN relaxation, 124 runs (156 atoms): 123 to 1,184 s each on 16 vCPUs (AMD EPYC, Intel Xeon).", "HSE06 single point, 4 runs (156 atoms): 455 to 1,571 s each on 16 vCPUs (AMD EPYC, Intel Xeon)."]}